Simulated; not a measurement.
{"formula": "MnF3", "space_group": "C2/c", "property": "relaxed structure and formation energy", "method": {"name": "r²SCAN+U (U = 1.7 eV on Mn)", "program": "dft", "known_error": "On oxides and halides with a U in our tests, it missed measured formation enthalpies by 0.03 eV per atom and volumes by 1% on average. Its competing phases and elements may have used any of our builds. Put on one zero, their energies agreed within 0.13 meV per atom in nine of ten, but about one magnetic run in fifty ended in another state."}, "notes": ["A learned potential took the relaxation's first steps, and DFT finished it. No distortion of lower symmetry was looked for, except any that an order of spins or orbitals brings, so the crystal may be unstable against one.", "The hull is built from a list of measured and predicted phases of these elements, in the same method. Most of those were relaxed by a learned potential and then loosely by DFT, which in a few left the potential's cell as it was.", "The energies of the metals with a U, and of O₂, F₂ and Cl₂, each have a shift that is fitted to measured formation enthalpies.", "In our tests on fluorides of Cr and Co, the method favoured the metal's higher valence by about 0.2 eV per metal atom, which bears on the energy above the hull.", "A label such as F1 counts that element's sites, in the structure's order.", "The formation energy is relative to Mn's fitted energy and F₂'s fitted energy.", "In our tests on five chlorides and bromides, the gap in r²SCAN with a U was up to 1.5 eV too narrow. We have tested no fluoride, whose gap may be several eV too narrow.", "r²SCAN+U can choose the wrong magnetic order, or give one to a crystal that really has none."], "caution": "Some of these results are doubtful; see the notes after them.", "values": {"formation_energy_eV_per_atom": -2.774, "energy_above_hull_meV_per_atom": 0, "band_gap_eV": 0.73, "gap_is_direct": false, "least_direct_gap_eV": 0.74, "density_g_per_cm3": 3.67, "volume_Å3_per_atom": 12.65, "magnetic_order": "ferromagnetic", "kind_of_order_is_decided_in_this_method": true, "net_moment_μB_per_formula_unit": 4.0, "dimensions_of_bonding": 3, "is_polar": false, "nearest_neighbours_Å": {"Mn–F": 1.83}, "neighbours": {"Mn": "6 F (2 at 1.83, 2 at 1.92 and 2 at 2.08 Å) [MnF₆ octahedron, uneven bonds]", "F1": "2 Mn at 1.92 Å (143° apart)", "F2": "2 Mn at 1.83 and 2.08 Å (146° apart)"}, "shortest_distances_of_other_pairs_Å": {"Mn–Mn": 3.64}, "lowest_mixture_of_other_formulas": [{"formula": "Mn2F7", "space_group": "P2_1", "share_of_atoms": 0.562, "formation_energy_eV_per_atom": -2.565, "structure_is_from": "the Materials Project"}, {"formula": "Mn2F5", "space_group": "P-1", "share_of_atoms": 0.438, "formation_energy_eV_per_atom": -2.855, "structure_is_from": "our own calculations"}], "energy_above_that_mixture_meV_per_atom": -82}, "measured": ["Measured at an unlisted temperature: a = 8.904 Å, b = 5.037 Å, c = 5.493 Å and β = 125.40° (Hepworth and Jack, Acta Crystallographica 10, 345, 1957; COD 2310706). The relaxed volume is 0.8% larger. In the measured cell, the relaxed fractional coordinates put every atom within 0.04 Å of its measured place.", "The measured magnetic order is antiferromagnetic, in a layered pattern, as in LaMnO₃, by neutron diffraction (Wollan et al., Physical Review, 1958).", "A real order can be non-collinear, or repeat over a longer distance than any of the few arrangements that are calculated.", "Measured: density 3.701 g/cm³ (monoclinic, VF3 type, powder, 291 K, X-ray diffraction).", "Measured: formation enthalpy -261 kcal/mol (298.15 K).", "Measured: volume 12.55 Å³/atom (diffraction)."], "structure": {"cell": {"a": 8.902, "b": 5.048, "c": 5.516, "beta": 125.25}, "sites": [["Mn", "4c", 0.25, 0.25, 0], ["F", "4e", 0, 0.6303, 0.25], ["F", "8f", 0.1929, 0.0376, 0.2604]], "relaxed_in": "r²SCAN+U (U = 1.7 eV on Mn)", "before_relaxation": {"source": "a measured one from the Crystallography Open Database", "space_group": "C2/c", "cell": {"a": 8.904, "b": 5.037, "c": 5.493, "beta": 125.4}, "sites": [["Mn", "4c", 0.25, 0.25, 0], ["F", "4e", 0, 0.633, 0.25], ["F", "8f", 0.196, 0.036, 0.268]]}}, "notes_on_the_results": {"notes": ["Through its 6 F, Mn shares corners with 6 Mn (Mn–F–Mn 143 to 146°).", "Another structure of this formula, one from the Materials Project in space group Pnma, lies 4 meV per atom above the crystal, which counts as a tie, and its volume is about 3% larger.", "The gap depends on the magnetic order: on the k-points of the final runs in r²SCAN+U, an order with opposed spins at +7.9 meV per Mn has a gap about 1.0 eV wider than the given order's.", "Occupations of the d shells' natural orbitals, out of 1 for each spin, with U = 1.7 eV on Mn: Mn, majority 0.99 × 3, 0.96, 0.39 and minority 0.20, 0.12, 0.08, 0.07, 0.05.", "The electrons with a U may settle in several states, and this is the lowest that a search found in this cell.", "The band gap is indirect, from a point near k = (1, 0.19, 0) to the zone-boundary point k = (1, 0, 0). At their nearest, the two edges' k-points lie 0.23 Å⁻¹ apart. Both edges of the gap belong to the majority spin. The least direct gap within one spin lies at the zone-boundary point k = (1, 0, 0). Here k is in the reciprocal axes of the conventional cell."]}, "run_times": {"relaxation_and_ground_state": ["r²SCAN+U single point, 10 runs (8 atoms, spin-polarised): from 7 s (48 k-points, light settings) to 15 s (180 k-points, light settings) on 4 vCPUs (AMD EPYC), summing to 1.7 min.", "r²SCAN+U single point, 12 runs (spin-polarised): from 7 s (16 atoms, 90 k-points, light settings) to 22 s (32 atoms, 96 k-points) on 16 vCPUs, summing to 2.2 min.", "r²SCAN+U search for the lowest filling of the orbitals, 2 runs (8 atoms, 3×3×3 k-mesh, spin-polarised, light settings): 5 to 6 s each on 4 vCPUs (AMD EPYC).", "r²SCAN+U relaxation, 3 runs (spin-polarised): from 18 s (16 atoms, 60 k-points, 10 steps) to 29 s (8 atoms, 180 k-points, 11 steps) on 16 vCPUs (AMD EPYC), summing to 70 s.", "r²SCAN+U single point with band energies, 2 runs (8 atoms, 384 k-points, spin-polarised): 9 s (bands at 32 k-points) and 16 s (bands at 342 k-points) on 16 vCPUs (AMD EPYC).", "Together these used 69 vCPU-minutes."]}}